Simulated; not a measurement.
{"title": "A matched pair for the selective deposition of HfO₂: Hf(MeCp)₂Me₂, with SiMe₃(NMe₂) as the inhibitor, on Ru(0001) and on HfO₂", "precursor": "Hf(MeCp)₂Me₂ [dimethylbis(methylcyclopentadienyl)hafnium]", "inhibitor": "SiMe₃(NMe₂) [(dimethylamino)trimethylsilane]", "co-reactant": "H₂O [water]", "series": ["Selective deposition: each precursor, after SiMe₃(NMe₂) [(dimethylamino)trimethylsilane], on two surfaces. The first is bare Ru(0001), and the second is amorphous HfO₂ with 6.7 OH per nm²", "Selective deposition: Hf(MeCp)₂Me₂ [dimethylbis(methylcyclopentadienyl)hafnium], after each inhibitor, on two surfaces. The first is bare Ru(0001), and the second is amorphous HfO₂ with 6.7 OH per nm²"], "method": "Plane-wave PAW DFT, on periodic slabs. Learned potentials quenched any glass and proposed the poses and paths, and r²SCAN+rVV10 refined the lowest, so it gives the structures, bond lengths and charges. The other functionals' energies are single points on those structures, with hybrids only where the slab has a gap. A lower pose or path may exist, and only a few sorts of first reaction were searched. On a layer those were up to three sorts at what is left of the surface, and one attack on the inhibitor.", "known_errors": "Such calculations failed our test of whether they predict a measured selectivity. A kinetic rule, which we fixed beforehand, turned their energies into a call of growth on one surface, on the other, or with no selectivity. It was right for 22 of 50 published cases (44%), where always saying “no selectivity” is right for 25. Of the 25 selective cases it got 6 and had 3 backwards, and it called 9 of the other 25 selective. Where all the functionals agreed it was right for 19 of 38. On 24 further cases it got 11, as does that same guess. This tests the slabs, the energies and that rule together, and says nothing of any one energy's accuracy. The simpler comparisons of rates that are given here weren't tested themselves, and neither they nor the methods' agreement should be read as a forecast of whether or where a film grows. Each surface is one small, ideal patch, which is taken to stay as it is. A rate is that of the most reactive site that was found, however scarce, so a face with few such sites can seem as reactive as one with many. Steps, grain boundaries, dirt, later reactions, the precursor's decomposition in the gas and the growth of nuclei are left out, so a ratio of first steps' rates isn't a film's selectivity. This method's transition states missed our check against measurements: r²SCAN+rVV10 put 18 of 19, mostly of small molecules on silicon and metals, lower against the gas than experiments do, and was off by 0.38 eV on average (76% of their mean size, or 3.7 decades in a rate at 250 °C), and rev-vdW-DF2 by 0.30 eV (59%). A second check judged r²SCAN+rVV10's mean errors by pass marks that we fixed beforehand. Its measurements are mostly of small molecules, and its desorptions mostly of weakly bound ones, near 200 K. The 55 free-energy barriers to desorption from metals were 22% off, mostly too high, which passes, but is no better than guessing one value for all (rev-vdW-DF2 was 30% off, mostly too low, and misses). Without Au and Ag r²SCAN+rVV10's error is 32%, which would miss. The 31 on bare oxides and graphite were 18% off, which passes (rev-vdW-DF2 was 29% off, and misses). The 20 prefactors of desorption were 1.5 decades off, mostly too high, which only just passes, but is no better than guessing one value for all. The 16 free-energy barriers to a first reaction on metals were 26% off, mostly too low, which misses (rev-vdW-DF2 was 26% off, mostly too low, and misses). The 14 free-energy barriers to a layer's decomposition on metals were 51% off, mostly too high, which misses, and is no better than guessing one value for all (rev-vdW-DF2 was 50% off, and misses). The worst was four times too high, in a perfect layer that left its fragments no free site, and 3 more layers gave no value. The 10 chances that a precursor reacts at a collision were 4.2 decades off, too high in 8, which misses, and is no better than guessing one value for all (rev-vdW-DF2 was 4.0 decades off, too high in 8, and misses). About half of those references are our estimates from the dose that saturates a face, whereas the calculation is for its best site. The 12 chances that H₂ or CH₄ reacts at a collision with a metal were 1.6 decades off, too high in 12, which passes (rev-vdW-DF2 was 1.0 decades off, too high in 10, and passes). The 43 full layers' densities were 27% off, which misses. On metals the outcome was right for 42 of 43 molecules that react on heating, and 18 of 27 that leave whole, which misses. Another 5 of its slowest cases hadn't ended. No rate was checked for a precursor of Mo, Ru or Hf, on a native oxide, or for any precursor on a layer.", "definitions": "Energies are electronic ones, in eV, with no zero-point term. A binding energy, a top and a reaction energy count from the surface and the molecule apart, and are negative where they lie lower. A reaction's top is its highest saddle, or what stands in for one, and its products may lie higher still. Its barrier is that top above the whole molecule's bound state, as it's given. No barrier was searched between that state and the gas or a path's start, so the desorption barrier is taken as the binding's size. A reaction's values are those of the site where its path was followed, and its product may lie lower at another. A table of the fastest reaction's rates takes each method's own fastest at each temperature. But on a layer each reaction's way in from the gas was followed too, and gives the top where it's the harder step. A layer's loss counts from the intact layer, with any co-reactant apart. It's that of one of the better-held molecules, so a weaker one may go sooner, and the last ones later. A method that has no value for it is given r²SCAN+rVV10's in the fates. Those and the uptakes are a freshly dosed layer's, before any co-reactant. A star marks what is bound to the surface, and ·H a molecule or ligand that has taken up a hydrogen.", "rates": {"about": "Rates are by transition-state theory, from each named method's energies on r²SCAN+rVV10's structures, with a value for each temperature. The spread is the range of the methods' logarithms. rev-vdW-DF2 and optB88-vdW are close kin, so their agreement shows little. Gases are ideal, with their translation, rigid rotation, symmetry number and spin. Calculated vibrations are r²SCAN+rVV10's harmonic ones, of the whole molecule and of the surface's light atoms that it engages. A small imaginary one counts as real, and any under 50 cm⁻¹ is raised to that. Estimated vibrations come from a rule of ours, which turns a gas's rigid motions into soft vibrations and is fitted to calculated ones, so their prefactors are only typical ones. On 919 calculated states, most of them outside that fit, it misses the free energy's thermal part by 12% on average (about 13-fold in a rate at 280 °C), and by far more with bulky ligands, so it's shifted to match a like calculated state where there is one. For a bulky precursor that is bonded or reacting on an insulator's layer, that shift instead comes from fits of ours to how tightly its structure is held, made on about 4,000 calculated states. With each face left out in turn, they miss those states' thermal part by 5% on average (about threefold in a rate at 250 °C). They're less sure in the most crowded states, and at a top that is no saddle. On a conductor's layer the same fits are used, and are less sure, since they were made on insulators. They're corrected there by half of their mean miss on the clean face, for that precursor or else for others. Where a large freed ligand's level on a layer has only an estimate, that is corrected by its mean miss on the clean faces for which we calculated the vibrations. Every site is taken to cover 0.2 nm², to match the calculated one, to ignore its neighbours and to trap each molecule that strikes it while it's empty. Desorption follows from that by detailed balance. “At once” marks a constant over kT/h, about 10¹³ s⁻¹, where this theory fails and no spread is given. A reaction's rate is how fast an unreacted site is converted for good, if that were its only reaction. A product can fall back until its by-product leaves, or until a further step uses it up, which is assumed to take a second. Only the time that a site spends unreacted is counted, so a rate can exceed that step's. A layer's group that leaves as a molecule counts as lost only once it's in the gas. An H atom that splits off an arriving molecule on a metal is assumed not to return. The rate includes the wait for a molecule, so it can't exceed the collisions, and methods that all reach that limit may still differ on the barrier. Tunnelling, other conformers and a weakly bound molecule's free gliding are left out, so the spread isn't the whole error. These are single steps on an ideal face, and not rates of growth.", "celsius": [150, 250, 350], "pressures_Pa": {"precursor": 10, "inhibitor": 100, "co-reactant": 100}}, "surfaces": {"Ru(0001)": {"is": "bare Ru(0001)", "work_function_eV": {"r²SCAN+rVV10": 5.14}}, "HfO₂": {"is": "amorphous HfO₂ with 6.7 OH per nm²", "note": "This is one patch of 1.2 nm² of one glass, whose sites differ from each other and from other patches'.", "slab's_band_edges_from_the_vacuum_eV": {"r²SCAN+rVV10": {"highest_filled": -5.69, "lowest_empty": -1.4}, "HSE06-D3(BJ)": {"highest_filled": -6.39, "lowest_empty": -1.07}}}}, "precursor_on_the_clean_surfaces": {"Ru(0001)": {"cell": "1.57 nm², 100 atoms before the gas, 3×3 k-points and 510 eV", "doubts": ["Some of these results are doubtful; see the notes after them."], "whole_molecule": {"held_by": "4 bonds between its Hf and the face's Ru and 7 bonds between its C and the face's Ru", "shortest_distances_Å": {"its Hf to the face's Ru": 2.6, "its C to the face's Ru": 2.16}, "its_most_stretched_bond": "Hf–C, by 60%", "bader_charge_of_the_bound_molecule_e": -0.12, "binding_energy_eV": {"r²SCAN+rVV10": -3.03, "optB88-vdW": -2.1}, "vibrations": "calculated", "desorption": {"log10_prefactor_per_second_at_250_C": 19.7, "log10_rate_constant_per_second": {"r²SCAN+rVV10": [-18.6, -11.3, -6.3], "rev-vdW-DF2": [-11.4, -5.4, -1.4], "optB88-vdW": [-7.6, -2.3, 1.2], "spread": [11.0, 9.0, 7.5]}}}, "fastest_reaction_by_r²SCAN+rVV10_at_250_C": {"equation": "Hf(MeCp)₂Me₂ → HfC₇H₁₀* + C₆H₇* + CH₃*, in which further bonds part too", "doubts": ["Some of these results are doubtful; see the notes after them."], "sort": "scission of its Hf–MeCp bond", "lengths_at_its_top_Å": {"Hf–C, parting": 4.06}, "bader_charge_of_the_gas's_atoms_at_its_end_e": -0.04, "barrier_eV": {"r²SCAN+rVV10": 0.1, "rev-vdW-DF2": 0.07, "optB88-vdW": 0.07, "spread": "0.03 eV (30%)"}, "reaction_energy_eV": {"r²SCAN+rVV10": -4.41, "rev-vdW-DF2": -3.84, "optB88-vdW": -3.51, "spread": "0.90 eV (20%)"}, "vibrations": "calculated", "log10_prefactor_per_second_at_250_C": 13.1, "notes_on_the_results": {"doubts": ["Another proposed path, which might be lower, came to nothing in DFT.", "One of its bonds parts where no saddle was located, so its saddle is that of another stage.", "Its saddle is very loose, or another motion's.", "Bonds other than its own changed too, and the energies include that.", "Its reaction energy is that of a lower form of the product, to which no way was calculated."]}}, "log10_rate_of_the_fastest_reaction_per_site_per_second": {"r²SCAN+rVV10": [4.1, 4.1, 4.0], "rev-vdW-DF2": [4.1, 4.1, 4.0], "optB88-vdW": [4.1, 4.1, 4.0], "spread": [0.0, 0.0, 0.0]}, "other_reactions": [{"equation": "Hf(MeCp)₂Me₂ → C₁₄H₁₉Hf* + H*, by C–H scission", "doubts": ["Some of these results are doubtful; see the notes after them."], "r²SCAN+rVV10": {"reaction_energy_eV": -3.35}, "notes_on_the_results": {"doubts": ["Another proposed path, which might be lower, came to nothing in DFT.", "Its reaction energy is that of a lower form of the product, to which no way was calculated."]}}, {"equation": "Hf(MeCp)₂Me₂ → Hf(MeCp)₂Me* + Me*", "doubts": ["Some of these results are doubtful; see the notes after them."], "r²SCAN+rVV10": {"reaction_energy_eV": -4.34}, "notes_on_the_results": {"doubts": ["Another proposed path, which might be lower, came to nothing in DFT.", "In its product's settled form a further bond (Hf–C) is 122% longer than in the gas, and so has all but parted.", "Its reaction energy is that of a lower form of the product, to which no way was calculated."]}}], "notes_on_the_results": {"doubts": ["The bound molecule has a bond far longer than in the gas (Hf–C, by 60%), so it's only loosely called whole. Its binding, and the barriers that count from it, are those of a molecule that has already opened or partly come apart."]}}, "HfO₂": {"cell": "1.19 nm², 105 atoms before the gas, 1×1 k-points and 540 eV", "doubts": ["Some of these results are doubtful; see the notes after them."], "whole_molecule": {"held_by": "no bond or hydrogen bond, going by distances", "shortest_distances_Å": {"its C to the face's Hf": 3.02}, "bader_charge_of_the_bound_molecule_e": 0.02, "binding_energy_eV": {"r²SCAN+rVV10": -1.41, "rev-vdW-DF2": -1.16, "optB88-vdW": -1.53, "HSE06-D3(BJ)": -1.71, "ωB97M-V": -1.56, "spread": "0.55 eV (39%)"}, "vibrations": "calculated", "desorption": {"log10_prefactor_per_second_at_250_C": 18.1, "log10_rate_constant_per_second": {"r²SCAN+rVV10": [2.6, 5.5, 7.5], "rev-vdW-DF2": [5.6, 8.0, 9.6], "optB88-vdW": [1.1, 4.4, 6.6], "HSE06-D3(BJ)": [-1.0, 2.7, 5.1], "ωB97M-V": [0.9, 4.2, 6.4], "spread": [6.6, 5.3, 4.5]}}}, "fastest_reaction_by_r²SCAN+rVV10_at_250_C": {"equation": "O–H* + Hf(MeCp)₂Me₂ → O–Hf(MeCp)₂Me* + CH₄", "doubts": ["Its top is the highest structure on the lowest way through all that DFT's search calculated, and may be no true saddle.", "Some of these results are doubtful; see the notes after them."], "sort": "exchange of its Me with the face's O–H", "lengths_at_its_top_Å": {"O–H, parting": 1.13, "Hf–C, parting": 2.61, "H–C, forming": 1.47, "Hf–O, forming": 2.18}, "barrier_eV": {"r²SCAN+rVV10": 0.9, "rev-vdW-DF2": 0.87, "optB88-vdW": 0.94, "HSE06-D3(BJ)": 1.08, "ωB97M-V": 1.12, "spread": "0.25 eV (28%)"}, "reaction_energy_with_the_by_product_in_the_gas_eV": {"rev-vdW-DF2": -2.28, "optB88-vdW": -2.51, "HSE06-D3(BJ)": -2.51, "ωB97M-V": -2.4}, "the_same_with_the_product_settled_to_a_lower_form_which_the_rates_do_not_use_eV": {"r²SCAN+rVV10": -2.57, "rev-vdW-DF2": -2.41, "optB88-vdW": -2.68, "HSE06-D3(BJ)": -2.67, "ωB97M-V": -2.57, "spread": "0.27 eV (11%)"}, "desorption_barrier_of_the_by_product_eV": {"r²SCAN+rVV10": 0.27, "rev-vdW-DF2": 0.23, "optB88-vdW": 0.33, "HSE06-D3(BJ)": 0.31, "ωB97M-V": 0.3, "spread": "0.10 eV (37%)"}, "vibrations": "calculated", "log10_prefactor_per_second_at_250_C": 11.0, "notes_on_the_results": {"doubts": ["An approximate top stands in for its transition state, so its rate is rough."]}}, "log10_rate_of_the_fastest_reaction_per_site_per_second": {"r²SCAN+rVV10": [1.1, 1.5, 0.8], "rev-vdW-DF2": [-0.1, -0.7, -1.1], "optB88-vdW": [0.5, 2.1, 1.4], "HSE06-D3(BJ)": [-1.1, 1.2, 1.6], "ωB97M-V": [-1.6, 0.5, 0.1], "spread": [2.7, 2.8, 2.7]}, "other_reactions": [{"equation": "O–H* + Hf(MeCp)₂Me₂ → O–Hf(MeCp)Me₂* + MeCpH", "doubts": ["Some of these results are doubtful; see the notes after them."], "r²SCAN+rVV10": {"reaction_energy_with_the_by_product_in_the_gas_eV": -0.4}, "notes_on_the_results": {"doubts": ["On its path the molecule comes near its periodic image, so the values include that contact.", "A path with a saddle 0.18 eV lower was passed over, for its poorer product or its other stages."]}}, {"equation": "Hf(MeCp)₂Me₂ → Hf(MeCp)₂Me* + Me*", "doubts": ["Some of these results are doubtful; see the notes after them."], "r²SCAN+rVV10": {"reaction_energy_eV": -1.11}, "notes_on_the_results": {"doubts": ["At 250 °C its product mostly falls back.", "A path with a saddle 0.24 eV lower was passed over, for its poorer product or its other stages.", "Its reaction energy is that of a lower form of the product, to which no way was calculated."]}}], "notes_on_the_results": {"doubts": ["The bound molecule comes within 2.6 Å of its periodic image, so its energy includes that contact."]}}}, "inhibitor_on_the_clean_surfaces": {"Ru(0001)": {"cell": "1.01 nm², 64 atoms before the gas, 3×3 k-points and 510 eV", "whole_molecule": {"held_by": "1 bond between its N and the face's Ru", "shortest_distances_Å": {"its N to the face's Ru": 2.35}, "its_most_stretched_bond": "Si–N, by 5%", "bader_charge_of_the_bound_molecule_e": 0.03, "binding_energy_eV": {"r²SCAN+rVV10": -1.45, "rev-vdW-DF2": -1.1, "optB88-vdW": -1.15, "spread": "0.35 eV (24%)"}, "vibrations": "calculated", "desorption": {"log10_rate_constant_per_second": {"r²SCAN+rVV10": [1.7, 5.0, 7.2], "rev-vdW-DF2": [5.9, 8.4, 10.0], "optB88-vdW": [5.3, 7.9, 9.6], "spread": [4.2, 3.4, 2.8]}}}, "fastest_reaction_by_r²SCAN+rVV10_at_250_C": {"equation": "SiMe₃(NMe₂) → C₅H₁₄NSi* + H*, by C–H scission", "doubts": ["Some of these results are doubtful; see the notes after them."], "sort": "scission of one of its C–H bonds", "lengths_at_its_top_Å": {"C–H, parting": 1.45}, "bader_charge_of_the_gas's_atoms_at_its_end_e": -0.6, "barrier_eV": {"r²SCAN+rVV10": 0.3, "rev-vdW-DF2": 0.34, "optB88-vdW": 0.47, "spread": "0.17 eV (57%)"}, "top_eV": {"r²SCAN+rVV10": -1.16, "rev-vdW-DF2": -0.77, "optB88-vdW": -0.69, "spread": "0.47 eV (41%)"}, "reaction_energy_eV": {"r²SCAN+rVV10": -2.25, "rev-vdW-DF2": -1.81}, "vibrations": "calculated", "log10_prefactor_per_second_at_250_C": 12.0, "notes_on_the_results": {"doubts": ["Its reaction energy is that of a lower form of the product, to which no way was calculated."]}}, "log10_rate_of_the_fastest_reaction_per_site_per_second": {"r²SCAN+rVV10": [5.4, 5.3, 5.3], "rev-vdW-DF2": [5.4, 5.3, 5.1], "optB88-vdW": [5.4, 5.2, 4.7], "spread": [0.0, 0.1, 0.6]}, "other_reactions": [{"equation": "SiMe₃(NMe₂) → SiMe₃* + NMe₂*", "doubts": ["Some of these results are doubtful; see the notes after them."], "r²SCAN+rVV10": {"reaction_energy_eV": -2.14}, "notes_on_the_results": {"doubts": ["No path was found.", "On its path the molecule comes near its periodic image, so the values include that contact.", "Its reaction energy is that of a lower form of the product, to which no way was calculated."]}}]}, "HfO₂": {"cell": "1.19 nm², 105 atoms before the gas, 1×1 k-points and 540 eV", "whole_molecule": {"held_by": "1 bond between its N and the face's Hf", "shortest_distances_Å": {"its N to the face's Hf": 2.73}, "its_most_stretched_bond": "Si–N, by 4%", "bader_charge_of_the_bound_molecule_e": 0.02, "binding_energy_eV": {"r²SCAN+rVV10": -1.17, "rev-vdW-DF2": -0.89, "optB88-vdW": -1.18, "HSE06-D3(BJ)": -1.27, "ωB97M-V": -1.31, "spread": "0.42 eV (36%)"}, "vibrations": "calculated", "desorption": {"log10_prefactor_per_second_at_250_C": 19.3, "log10_rate_constant_per_second": {"r²SCAN+rVV10": [6.9, 9.3, 10.9], "rev-vdW-DF2": [10.4, 12.1, "at once"], "optB88-vdW": [6.9, 9.3, 10.9], "HSE06-D3(BJ)": [5.8, 8.4, 10.1], "ωB97M-V": [5.3, 8.0, 9.8], "spread": [5.1, 4.1, null]}}}, "fastest_reaction_by_r²SCAN+rVV10_at_250_C": {"equation": "O–H* + SiMe₃(NMe₂) → O–SiMe₃* + HNMe₂", "sort": "exchange of its NMe₂ with the face's O–H", "lengths_at_its_top_Å": {"O–H, parting": 1.67, "H–N, forming": 1.04, "Si–O, forming": 1.85}, "barrier_eV": {"r²SCAN+rVV10": 0.76, "rev-vdW-DF2": 0.59, "optB88-vdW": 0.73, "HSE06-D3(BJ)": 0.84, "ωB97M-V": 0.98, "spread": "0.39 eV (51%)"}, "top_eV": {"r²SCAN+rVV10": -0.41, "rev-vdW-DF2": -0.29, "optB88-vdW": -0.45, "HSE06-D3(BJ)": -0.43, "ωB97M-V": -0.33, "spread": "0.16 eV (39%)"}, "reaction_energy_with_the_by_product_in_the_gas_eV": {"r²SCAN+rVV10": -0.96, "rev-vdW-DF2": -0.85, "optB88-vdW": -0.94, "HSE06-D3(BJ)": -1.02, "ωB97M-V": -0.95, "spread": "0.17 eV (18%)"}, "desorption_barrier_of_the_by_product_eV": {"r²SCAN+rVV10": 0.95, "rev-vdW-DF2": 0.84, "optB88-vdW": 1.01, "HSE06-D3(BJ)": 0.97, "ωB97M-V": 0.93, "spread": "0.17 eV (18%)"}, "vibrations": "calculated", "log10_prefactor_per_second_at_250_C": 11.8}, "log10_rate_of_the_fastest_reaction_per_site_per_second": {"r²SCAN+rVV10": [1.0, 0.4, -0.1], "rev-vdW-DF2": [-0.4, -0.8, -1.0], "optB88-vdW": [1.5, 0.7, 0.2], "HSE06-D3(BJ)": [1.0, 0.5, 0.0], "ωB97M-V": [-0.3, -0.4, -0.8], "spread": [1.9, 1.5, 1.2]}, "other_reactions": [{"equation": "SiMe₃(NMe₂) → SiMe₃* + NMe₂*, with further changes of bonds", "doubts": ["Some of these results are doubtful; see the notes after them."], "r²SCAN+rVV10": {"reaction_energy_eV": -1.41}, "notes_on_the_results": {"doubts": ["Bonds other than its own changed too, and the energies include that.", "Its reaction energy is that of a lower form of the product, to which no way was calculated."]}}]}}, "inhibitor_layers": {"Ru(0001)": {"form": "a layer of SiC₅H₁₄N from SiMe₃(NMe₂), held by C–Ru and N–Ru bonds (SiMe₃(NMe₂) → SiC₅H₁₄N* + ½ H₂)", "molecules_in_the_cell": 3, "molecules_per_nm2": 1.9, "height_Å": 5.4, "bonds_to_the_face": {"C–Ru": {"for_each_molecule": 3.0, "mean_Å": 2.33}, "N–Ru": {"for_each_molecule": 1.0, "mean_Å": 2.34}}, "share_of_the_face_hidden_from_above": 0.8, "widest_opening_from_above_Å": 1.8, "widest_opening_with_one_missing_Å": 7.6, "energy_of_adding_the_first_eV": {"r²SCAN+rVV10": -1.65, "rev-vdW-DF2": -1.35, "optB88-vdW": -1.29, "spread": "0.36 eV (22%)"}, "loss_by_heat": {"equation": "C₅H₁₄NSi* → CH₂* + C₄H₁₂NSi*", "doubts": ["Only the scission of one of each molecule's Si–C bonds was searched. Its other bonds may part far sooner.", "Some of these results are doubtful; see the notes after them."], "top_eV": {"r²SCAN+rVV10": 0.25, "rev-vdW-DF2": 0.23, "optB88-vdW": 0.3, "spread": "0.07 eV (28%)"}, "reaction_energy_eV": {"r²SCAN+rVV10": -0.73, "rev-vdW-DF2": -0.68, "optB88-vdW": -0.59, "spread": "0.14 eV (19%)"}, "vibrations": "calculated and estimated", "log10_rate_of_crossing_its_top_per_molecule_per_second": {"r²SCAN+rVV10": [10.1, 10.6, 11.0], "rev-vdW-DF2": [10.3, 10.8, 11.1], "optB88-vdW": [9.4, 10.1, 10.5], "spread": [0.9, 0.7, 0.6]}, "notes_on_the_results": {"doubts": ["By r²SCAN+rVV10 at 250 °C its product mostly falls back, so its rate of crossing is an upper limit on its decomposing by this path.", "Another proposed path, which might be lower, came to nothing in DFT.", "In C₅H₁₄NSi* → CH₂* + C₄H₁₂NSi* nothing was followed to the gas. Its products were reached by no joined path, and may still lie far above their lowest places. So the molecule may decompose nearly as fast as it crosses that top.", "Its reaction energy is that of a lower form of the product, to which no way was calculated."]}}, "loss_by_H₂O": {"equation": "C₅H₁₄NSi* + H₂O → SiMe₃(NMe₂) + OH*", "doubts": ["Some of these results are doubtful; see the notes after them."], "top_eV": {"r²SCAN+rVV10": 0.43, "rev-vdW-DF2": 0.57, "optB88-vdW": 0.48, "spread": "0.14 eV (33%)"}, "reaction_energy_with_the_by_product_in_the_gas_eV": {"r²SCAN+rVV10": 0.86, "rev-vdW-DF2": 0.68, "optB88-vdW": 0.64, "spread": "0.22 eV (26%)"}, "the_same_with_the_product_settled_to_a_lower_form_which_the_rates_do_not_use_eV": {"r²SCAN+rVV10": 0.73, "rev-vdW-DF2": 0.61, "optB88-vdW": 0.6, "spread": "0.13 eV (18%)"}, "vibrations": "calculated", "log10_rate_per_molecule_per_second": {"r²SCAN+rVV10": [-1.7, -0.8, -0.2], "rev-vdW-DF2": [-3.2, -2.1, -1.3], "optB88-vdW": [-2.2, -1.3, -0.6], "spread": [1.5, 1.3, 1.1]}, "notes_on_the_results": {"doubts": ["The layer is crowded, in that its weakest molecule gains 0.4 eV less than a lone one in r²SCAN+rVV10. Any one molecule's loss can relieve that, so a fast loss may only thin the layer."]}}}, "HfO₂": {"height_Å": 3.5, "bonds_to_the_face": {"Si–O": {"for_each_molecule": 1.0, "mean_Å": 1.66}}, "share_of_the_face_hidden_from_above": 0.76, "widest_opening_from_above_Å": 3.5, "widest_opening_with_one_missing_Å": 5.1, "face's_protons_left_in_the_cell": {"O–H": 5}, "energy_of_adding_the_first_eV": {"r²SCAN+rVV10": -1.02, "rev-vdW-DF2": -0.89, "optB88-vdW": -1.01, "HSE06-D3(BJ)": -1.08, "ωB97M-V": -1.03, "spread": "0.19 eV (19%)"}, "loss_by_heat": {"equation": "C₃H₉OSi* + H* → C₃H₁₀OSi", "top_eV": {"r²SCAN+rVV10": 0.8, "rev-vdW-DF2": 0.73, "optB88-vdW": 0.74, "HSE06-D3(BJ)": 0.8, "ωB97M-V": 0.88, "spread": "0.15 eV (19%)"}, "note": "In r²SCAN+rVV10 its top is crossed far faster than this, and the rate is set by the escape of what leaves.", "reaction_energy_with_the_by_product_adsorbed_eV": {"r²SCAN+rVV10": 0.79, "rev-vdW-DF2": 0.72, "optB88-vdW": 0.72, "HSE06-D3(BJ)": 0.78, "ωB97M-V": 0.82, "spread": "0.10 eV (13%)"}, "reaction_energy_with_the_by_product_in_the_gas_eV": {"r²SCAN+rVV10": 2.28, "rev-vdW-DF2": 2.02, "optB88-vdW": 2.25, "HSE06-D3(BJ)": 2.31, "ωB97M-V": 2.36, "spread": "0.34 eV (15%)"}, "vibrations": "calculated", "log10_rate_per_molecule_per_second": {"r²SCAN+rVV10": [-7.8, -2.8, 0.5], "rev-vdW-DF2": [-4.7, -0.3, 2.6], "optB88-vdW": [-7.4, 0.8], "HSE06-D3(BJ)": [-8.2, -3.1, 0.3], "ωB97M-V": [-8.7, -3.6, -0.1]}}, "loss_by_H₂O": {"equation": "C₃H₉OSi* + H₂O → C₃H₁₀OSi + OH*", "top_eV": {"r²SCAN+rVV10": 0.07, "rev-vdW-DF2": 0.14, "optB88-vdW": 0.12, "HSE06-D3(BJ)": 0.21, "ωB97M-V": 0.15, "spread": "0.14 eV"}, "reaction_energy_with_the_by_product_in_the_gas_eV": {"r²SCAN+rVV10": 0.47, "rev-vdW-DF2": 0.45, "optB88-vdW": 0.6, "HSE06-D3(BJ)": 0.62, "ωB97M-V": 0.55, "spread": "0.17 eV (36%)"}, "vibrations": "calculated", "log10_rate_per_molecule_per_second": {"r²SCAN+rVV10": [0.6, 1.0, 1.1], "rev-vdW-DF2": [0.1, 0.3, 0.5], "optB88-vdW": [0.1, 0.5, 0.7], "HSE06-D3(BJ)": [-0.7, -0.3, 0.0], "ωB97M-V": [-0.4, 0.3, 0.5], "spread": [1.3, 1.3, 1.1]}}}}, "precursor_on_a_full_layer": {"Ru(0001)": {"note": "These take the layer as given, though r²SCAN+rVV10 doesn't show it to stay at 150 or 250 or 350 °C.", "cell": "1.57 nm², with 163 atoms in the slab and its layer, 2×2 k-points and a cutoff of 510 eV", "not_searched": ["The clean face's reaction Hf(MeCp)₂Me₂ → Hf(MeCp)₂Me* + Me* wasn't searched here.", "The products of scission of its Hf–MeCp bond didn't keep their bonds as DFT relaxed them."], "whole_molecule": {"held_by": "no bond or hydrogen bond, going by distances", "shortest_distances_Å": {"its H to an inhibitor's H": 2.08}, "height_of_its_Hf_above_the_undisturbed_layer's_highest_heavy_atom_Å": 2.8, "bader_charge_of_the_bound_molecule_e": 0.0, "binding_energy_eV": {"r²SCAN+rVV10": -0.75, "rev-vdW-DF2": -0.66, "optB88-vdW": -0.92, "spread": "0.26 eV (35%)"}, "vibrations": "estimated", "desorption": {"log10_prefactor_per_second_at_250_C": 18.4, "log10_rate_constant_per_second": {"r²SCAN+rVV10": [10.8, 12.2, "at once"], "rev-vdW-DF2": [11.9, "at once", "at once"], "optB88-vdW": [8.8, 10.6, 11.9], "spread": [3.1, null, null]}}}, "fastest_reaction_by_r²SCAN+rVV10_at_250_C": {"equation": "Hf(MeCp)₂Me₂ → C₁₄H₁₉Hf* + H*, by C–H scission", "doubts": ["Some of these results are doubtful; see the notes after them."], "sort": "scission of one of its C–H bonds", "lengths_at_its_top_Å": {"C–H, parting": 1.54}, "barrier_eV": {"r²SCAN+rVV10": 1.41, "rev-vdW-DF2": 1.63, "optB88-vdW": 1.59, "spread": "0.22 eV (16%)"}, "top_eV": {"r²SCAN+rVV10": 0.66, "rev-vdW-DF2": 0.98, "optB88-vdW": 0.68, "spread": "0.32 eV (48%)"}, "reaction_energy_eV": {"r²SCAN+rVV10": -0.13, "rev-vdW-DF2": 0.28, "optB88-vdW": 0.09, "spread": "0.41 eV (315%)"}, "vibrations": "estimated", "log10_prefactor_per_second_at_250_C": 11.3, "notes_on_the_results": {"doubts": ["By r²SCAN+rVV10 at 250 °C its H could return within a second, so its rate holds only if that H is carried off.", "The search moved inhibitors by up to 2.8 Å across the face, and the energies include that. No barrier to those moves was calculated, so the layer may block more than this shows."]}}, "log10_rate_of_the_fastest_reaction_per_site_per_second": {"r²SCAN+rVV10": [-9.5, -8.3, -7.5], "rev-vdW-DF2": [-13.3, -11.4, -10.0], "optB88-vdW": [-9.7, -8.5, -7.6], "spread": [3.8, 3.1, 2.5]}}, "HfO₂": {"note": "These take the layer as given, though r²SCAN+rVV10 doesn't show it to stay at 350 °C.", "cell": "1.19 nm², with 141 atoms in the slab and its layer, 1×1 k-points and a cutoff of 540 eV", "not_searched": ["The clean face's reaction Hf(MeCp)₂Me₂ → Hf(MeCp)₂Me* + Me* wasn't searched here."], "whole_molecule": {"held_by": "no bond or hydrogen bond, going by distances", "shortest_distances_Å": {"its Hf to an inhibitor's H": 3.42}, "height_of_its_Hf_above_the_undisturbed_layer's_highest_heavy_atom_Å": 1.2, "bader_charge_of_the_bound_molecule_e": 0.0, "binding_energy_eV": {"r²SCAN+rVV10": -0.75, "rev-vdW-DF2": -0.66, "optB88-vdW": -1.02, "HSE06-D3(BJ)": -0.9, "ωB97M-V": -0.89, "spread": "0.36 eV (48%)"}, "vibrations": "estimated", "desorption": {"log10_prefactor_per_second_at_250_C": 18.4, "log10_rate_constant_per_second": {"r²SCAN+rVV10": [10.8, 12.3, "at once"], "rev-vdW-DF2": [11.9, "at once", "at once"], "optB88-vdW": [7.6, 9.7, 11.0], "HSE06-D3(BJ)": [9.0, 10.8, 12.0], "ωB97M-V": [9.0, 10.8, 12.0], "spread": [4.3, null, null]}}}, "fastest_reaction_by_r²SCAN+rVV10_at_250_C": {"equation": "O–H* + Hf(MeCp)₂Me₂ → O–Hf(MeCp)₂Me* + CH₄", "doubts": ["Some of these results are doubtful; see the notes after them."], "sort": "exchange of its Me with the face's O–H", "lengths_at_its_top_Å": {"O–H, parting": 1.22, "Hf–C, parting": 2.45, "H–C, forming": 1.4, "Hf–O, forming": 2.5}, "barrier_eV": {"rev-vdW-DF2": 2.34, "optB88-vdW": 2.25, "HSE06-D3(BJ)": 2.49, "ωB97M-V": 2.57}, "top_eV": {"optB88-vdW": 1.23, "HSE06-D3(BJ)": 1.59}, "reaction_energy_with_the_by_product_in_the_gas_eV": {"r²SCAN+rVV10": -0.76, "rev-vdW-DF2": -0.73, "optB88-vdW": -1.19, "HSE06-D3(BJ)": -0.86, "ωB97M-V": -0.85, "spread": "0.46 eV (61%)"}, "desorption_barrier_of_the_by_product_eV": {"r²SCAN+rVV10": 0.22, "rev-vdW-DF2": 0.24, "optB88-vdW": 0.32, "HSE06-D3(BJ)": 0.25, "ωB97M-V": 0.25, "spread": "0.10 eV (45%)"}, "vibrations": "estimated", "log10_prefactor_per_second_at_250_C": 12.1, "notes_on_the_results": {"doubts": ["Its saddle wasn't followed down to the reactants and the products.", "The search drew one of the face's own O atoms 2.1 Å up, and the energies include that. No barrier to that was calculated.", "The search drew one of the face's own O atoms 2.2 Å up in the products, and the energies include that. No barrier to that was calculated.", "Other bonds changed too, or an inhibitor was pushed up, and the energies include that."]}}, "log10_rate_of_the_fastest_reaction_per_site_per_second": {"rev-vdW-DF2": [-18.8], "optB88-vdW": [-17.2, -14.4, -12.5], "HSE06-D3(BJ)": [-21.5, -17.9, -15.4]}}}, "precursor_on_a_layer_with_one_molecule_missing": {"HfO₂": {"note": "These take the layer as given, though r²SCAN+rVV10 doesn't show it to stay at 350 °C.", "cell": "1.19 nm², with 129 atoms in the slab and its layer, 1×1 k-points and a cutoff of 540 eV", "not_searched": ["The clean face's reaction Hf(MeCp)₂Me₂ → Hf(MeCp)₂Me* + Me* wasn't searched here."], "whole_molecule": {"held_by": "no bond or hydrogen bond, going by distances", "shortest_distances_Å": {"its H to the face's O": 2.31}, "height_of_its_Hf_above_the_undisturbed_layer's_highest_heavy_atom_Å": -0.2, "bader_charge_of_the_bound_molecule_e": -0.01, "binding_energy_eV": {"r²SCAN+rVV10": -1.06, "rev-vdW-DF2": -0.89, "optB88-vdW": -1.33, "HSE06-D3(BJ)": -1.29, "ωB97M-V": -1.24, "spread": "0.44 eV (42%)"}, "vibrations": "estimated", "desorption": {"log10_prefactor_per_second_at_250_C": 18.4, "log10_rate_constant_per_second": {"r²SCAN+rVV10": [7.1, 9.3, 10.7], "rev-vdW-DF2": [9.1, 10.9, 12.1], "optB88-vdW": [3.9, 6.7, 8.6], "HSE06-D3(BJ)": [4.3, 7.0, 8.8], "ωB97M-V": [4.9, 7.5, 9.2], "spread": [5.2, 4.2, 3.5]}}}, "fastest_reaction_by_r²SCAN+rVV10_at_250_C": {"equation": "O–H* + Hf(MeCp)₂Me₂ → O–Hf(MeCp)₂Me* + CH₄", "doubts": ["Some of these results are doubtful; see the notes after them."], "sort": "exchange of its Me with the face's O–H", "lengths_at_its_top_Å": {"O–H, parting": 1.17, "Hf–C, parting": 2.54, "H–C, forming": 1.44, "Hf–O, forming": 2.26}, "barrier_eV": {"r²SCAN+rVV10": 1.42, "rev-vdW-DF2": 1.49, "optB88-vdW": 1.45, "HSE06-D3(BJ)": 1.52, "ωB97M-V": 1.47, "spread": "0.10 eV (7%)"}, "top_eV": {"r²SCAN+rVV10": 0.36, "rev-vdW-DF2": 0.6, "optB88-vdW": 0.13, "HSE06-D3(BJ)": 0.23, "ωB97M-V": 0.23, "spread": "0.47 eV (131%)"}, "reaction_energy_with_the_by_product_in_the_gas_eV": {"r²SCAN+rVV10": -2.27, "rev-vdW-DF2": -2.04, "optB88-vdW": -2.55, "HSE06-D3(BJ)": -2.45, "ωB97M-V": -2.52, "spread": "0.51 eV (22%)"}, "desorption_barrier_of_the_by_product_eV": {"r²SCAN+rVV10": 0.16, "rev-vdW-DF2": 0.15, "optB88-vdW": 0.23, "HSE06-D3(BJ)": 0.17, "ωB97M-V": 0.18, "spread": "0.08 eV (50%)"}, "vibrations": "calculated and estimated", "log10_prefactor_per_second_at_250_C": 11.6, "notes_on_the_results": {"doubts": ["Other bonds changed too, or an inhibitor was pushed up, and the energies include that."]}}, "log10_rate_of_the_fastest_reaction_per_site_per_second": {"r²SCAN+rVV10": [-7.6, -6.7, -6.1], "rev-vdW-DF2": [-10.4, -9.0, -8.0], "optB88-vdW": [-5.2, -4.5, -4.2], "HSE06-D3(BJ)": [-6.2, -5.4, -5.0], "ωB97M-V": [-6.1, -5.4, -5.0], "spread": [5.2, 4.5, 3.8]}, "other_reactions": [{"equation": "O–H* + Hf(MeCp)₂Me₂ → O–Hf(MeCp)Me₂* + MeCpH", "doubts": ["Some of these results are doubtful; see the notes after them."], "r²SCAN+rVV10": {"reaction_energy_with_the_by_product_in_the_gas_eV": -0.02}, "notes_on_the_results": {"doubts": ["Other bonds changed too, or an inhibitor was pushed up, and the energies include that."]}}, {"equation": "O–[C₃H₉Si]* + Hf(MeCp)₂Me₂ → O–Hf(MeCp)₂Me* + [C₃H₉Si]Me, where the inhibitor's group is in square brackets", "doubts": ["Its way in between the inhibitors wasn't followed all the way from the gas, and may have a higher point.", "Some of these results are doubtful; see the notes after them."], "r²SCAN+rVV10": {"reaction_energy_with_the_by_product_in_the_gas_eV": -1.05}, "notes_on_the_results": {"doubts": ["Its saddle wasn't followed down to the reactants and the products."]}}]}}, "comparison": {"about": "These are calculated steps on ideal slabs, and no forecast of whether or where a film grows, even where the methods agree. A rule that we built on such steps called 22 of 50 published cases of selective deposition rightly (44%), where always saying “no selectivity” gets 25. What follows comes from the same states as the rates above. The precursor's uptake is how often an empty site gains it for at least a second. Where the bound molecule stays that long, every collision is assumed to count, less any that a calculated saddle before that state turns back. Otherwise it's the collisions times the chance of its likeliest reaction that leaves its central atom there. It has a range where a product can fall back or carry that atom off, or where the whole molecule, if it ignored its neighbours, would fill most sites but leaves within a second, as the further step that uses that state up takes a second or no time. Where r²SCAN+rVV10 has a by-product leave within that second, its calculated exit is the further step, and gives no range. By our own criterion the inhibitor stays where a lone molecule takes the layer's form within 100 s at 100 Pa, and then can't return to the gas within a second. A form that loses an H to a metal, or an acidic one to a bare metallic nitride's N or a metal's adsorbed O (whose hop to the metal is assumed), stays instead unless it's over 0.2 eV uphill in free energy, with that H adsorbed or gone as H₂ at 0.1 Pa, and always where we lack the H's energy. The layer is then taken to be complete, unless heat removes one of its molecules, or takes one over the top of a scission on a metal (other than a β hydrogen's), within a second, which may only thin it, and the precursor then has no rate. Nor has it where a form that wouldn't last crosses such a top, or loses one of two fragments other than H, sooner than it returns to the gas. Otherwise, where no form stays the surface is taken to be clean, though a few molecules may still break there, and where only another form does, whose layer wasn't calculated, the precursor has no rate. A layer is full by our own cut-off on what a further molecule gains, and a missing molecule's site is as it was before the inhibitor came. Further bonds, cross-links and reactions of a molecule's leftover ligands are left out, and only a few sorts of loss were searched. A form that has given off a by-product is assumed not to return, though on a hydroxylated oxide it might, by taking a neighbouring OH's proton.", "the_inhibitor's_fate": {"Ru(0001)": {"note": "These leave out a possible way of decomposing, which wasn't searched.", "r²SCAN+rVV10": ["thins or decomposes", "thins or decomposes", "thins or decomposes"], "rev-vdW-DF2": ["thins or decomposes", "thins or decomposes", "thins or decomposes"], "optB88-vdW": ["thins or decomposes", "thins or decomposes", "thins or decomposes"]}, "HfO₂": {"r²SCAN+rVV10": ["stays", "stays", "thins or decomposes"], "rev-vdW-DF2": ["stays", "stays", "thins or decomposes"], "optB88-vdW": ["stays", "stays", "thins or decomposes"], "HSE06-D3(BJ)": ["stays", "stays", "thins or decomposes"], "ωB97M-V": ["stays", "stays", "stays"]}}, "log10_of_the_precursor's_uptake_on_Ru(0001)_over_that_on_HfO₂": {"without the inhibitor": {"r²SCAN+rVV10": ["0.0 to 1.5", 2.5, 3.3], "rev-vdW-DF2": [4.2, 4.8, 5.1], "optB88-vdW": [0.7, 1.8, 2.7], "spread": [4.2, 3.0, 2.4]}}, "at_250_C": {"the inhibitor": "By r²SCAN+rVV10, on Ru(0001) the inhibitor thins or decomposes, and on HfO₂ it stays. On Ru(0001) heat breaks up a better-held molecule of the layer in very roughly 10^-11 s (C₅H₁₄NSi* → CH₂* + C₄H₁₂NSi*, -0.7 eV), though its fragments may rejoin. What that leaves can differ from the calculated gap. On Ru(0001) H₂O removes a better-held molecule of the layer in about 10^1 s (C₅H₁₄NSi* + H₂O → SiMe₃(NMe₂) + OH*, +0.9 eV), which may only thin it, as it's crowded. What that leaves can differ from the calculated gap. On HfO₂ heat removes a better-held molecule of the layer in about 10^3 s (C₃H₉OSi* + H* → C₃H₁₀OSi, +2.3 eV). What that leaves can differ from the calculated gap. On HfO₂ H₂O removes a better-held molecule of the layer in about 10^-1 s (C₃H₉OSi* + H₂O → C₃H₁₀OSi + OH*, +0.5 eV). What that leaves can differ from the calculated gap. On HfO₂ one more molecule would still lower the free energy, by about 0.8 eV, so a real layer is probably denser, and may block better. The film's own surface is like HfO₂, so in this model further doses of the inhibitor would fare on the film as they do there.", "without the inhibitor": "By r²SCAN+rVV10, on Ru(0001) the precursor binds by 3.0 eV and stays, and is assumed to be taken up at every collision, which is an upper limit, as any barrier on its way in is left out. On Ru(0001) its bound state already has a bond far longer than in the gas, and so is partly reacted. On HfO₂ the precursor is taken up by reacting (O–H* + Hf(MeCp)₂Me₂ → O–Hf(MeCp)₂Me* + CH₄), at very roughly 10^2 s⁻¹. On HfO₂ the top is approximate, so the rate is rough. On HfO₂ part of that reaction's way has no calculated top, so the rate may be too high. Its calculated uptake is at least tenfold faster on Ru(0001) by all 3 methods. It's over 1 s⁻¹ on both by r²SCAN+rVV10 and optB88-vdW."}}, "run_times": {"about": "Measured hours of all the calculations that this pair draws on, most of which other records share. A card is a GPU.", "programs": ["dft", "dft", "PET-MAD-S 1.6.0", "simple-dftd3 1.7"], "r²SCAN+rVV10": {"core_hours": 5121.46, "card_hours": 0.31}, "rev-vdW-DF2": {"core_hours": 346.39}, "optB88-vdW": {"core_hours": 397.84}, "HSE06-D3(BJ)": {"core_hours": 57.04, "card_hours": 0.3}, "ωB97M-V": {"core_hours": 258.28, "card_hours": 0.71}, "searches, and other runs": {"core_hours": 1011.89, "card_hours": 0.39}}}